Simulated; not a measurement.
{"formula": "V2WP3", "space_group": "Pmc2_1", "property": "plasma frequency and Fermi velocity", "method": {"name": "r²SCAN", "program": "The DFT code and BoltzTraP2 26.3.1", "known_error": "In our tests on 28 metals, its plasma frequencies missed the measured ones by 13% in the median and were mostly too high, most of all in the magnets Fe and FeSn, at 1.7 and 2.6 times the measured."}, "notes": ["BoltzTraP2 interpolated the bands from 765 irreducible k-points. The sums over the Fermi surface are at 300 K, without spin–orbit coupling. The plasma frequency is Drude's, unscreened. All electrons are taken to have one mean free path λ, which isn't calculated. Correlations that make electrons heavier are left out.", "These are the figures of the magnetic order that is given, and can change much with that order."], "caution": "The crystal's structure or ground state is in some doubt; see the notes after the results.", "values": {"plasma_frequency_eV": 2.03, "rms_fermi_velocity_1e5_m_per_s": 2.25, "resistivity_times_mean_free_path_1e-16_ohm_m2": 29.2, "lowest_plasma_frequency_eV": 1.49, "highest_plasma_frequency_eV": 2.29, "resistivity_times_mean_free_path_along_best_axis_1e-16_ohm_m2": 22.5, "resistivity_times_mean_free_path_along_worst_axis_1e-16_ohm_m2": 53.2}, "structure": {"cell": {"a": 3.207, "b": 9.246, "c": 5.552}, "sites": [["V", "2a", 0, 0.22, 0], ["V", "2b", 0.5, 0.4621, 0.0105], ["W", "2a", 0, 0.1098, 0.5123], ["P", "2a", 0, 0.3831, 0.3152], ["P", "2b", 0.5, 0.0678, 0.1777], ["P", "2b", 0.5, 0.2906, 0.6927]], "relaxed_in": "r²SCAN", "starting_structure": "a calculated one from the Alexandria database"}, "ground_state": {"method": "r²SCAN", "program": "dft", "energy_above_hull_meV_per_atom": 97, "magnetic_order": "antiferromagnetic", "kind_of_order_is_decided_in_this_method": false}, "notes_on_the_results": {"notes": ["The plasma frequency is 2.29 eV along c, 2.20 along a and 1.49 along b, with a root mean square of 2.03. On their own k-mesh, these sums have 0.43 states per eV and atom at the Fermi level.", "The resistivity times λ is 22.5 × 10⁻¹⁶ Ω m² along a, 25.3 along c and 53.2 along b, with a harmonic mean of 29.2.", "The remaining notes are on the crystal's structure and ground state.", "The magnetic order is undecided, since the lowest states are too close to rank with confidence. DFT often gives a metal weak moments that the real one lacks, so this one's may not be real."]}, "run_times": {"this_property": ["r²SCAN single point with band energies, 8 runs (24 atoms, 264 k-points, spin-polarised): from 63 s (bands at 56 k-points) to 3.2 min (bands at 320 k-points) on 16 vCPUs (AMD EPYC), summing to 17 min.", "BoltzTraP2, band interpolation and Boltzmann transport, 4 runs (24 atoms, 26 bands): from 3 s (56 irreducible k-points) to 8 s (765 irreducible k-points) on 4 vCPUs (Intel Xeon), summing to 20 s.", "Together these used 4.5 vCPU-hours."]}}